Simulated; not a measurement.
{"formula": "LaCuBr4", "space_group": "C2/c", "property": "relaxed structure and formation energy", "method": {"name": "r²SCAN+rVV10", "program": "dft"}, "notes": ["A learned potential took the relaxation's first steps, and DFT finished it. No distortion of lower symmetry was looked for, except any that an order of spins or orbitals brings, so the crystal may be unstable against one.", "The hull is built from a list of measured and predicted phases of these elements, in the same method. Most of those were relaxed by a learned potential and then loosely by DFT, which in a few left the potential's cell as it was.", "In our tests the cohesive energies of 22 transition metals missed by 0.4 eV per atom on average, and a compound carries its elements' errors in proportion.", "A label such as Br1 counts that element's sites, in the structure's order.", "The formation energy is relative to double hcp La, fcc Cu and solid Br₂.", "Our list of phases has no other structure of this formula, so none was compared.", "r²SCAN binds monovalent Cu in halides too weakly against divalent Cu and the metal, by 0.3 to 0.5 eV for each Cu atom in our tests against measurement. So it makes the real CuCl, CuBr and CuI unstable, and halides with less Cu too stable.", "r²SCAN+rVV10 puts Cu's and Ag's filled d levels too high, so such a compound's gap is typically 1 to 2 eV too narrow, and can close."], "structure": {"cell": {"a": 8.178, "b": 12.959, "c": 7.753, "beta": 121.59}, "sites": [["La", "4e", 0, 0.1271, 0.25], ["Cu", "4e", 0, 0.8605, 0.25], ["Br", "8f", 0.0976, 0.2716, 0.5885], ["Br", "8f", 0.2321, 0.0392, 0.0365]], "relaxed_in": "r²SCAN+rVV10", "before_relaxation": {"source": "a calculated one from the Alexandria database", "space_group": "C2/c", "cell": {"a": 8.494, "b": 13.026, "c": 7.85, "beta": 121.08}, "sites": [["La", "4e", 0, 0.1273, 0.25], ["Cu", "4e", 0, 0.8594, 0.25], ["Br", "8f", 0.1078, 0.2688, 0.5946], ["Br", "8f", 0.2219, 0.0396, 0.0327]]}}, "values": {"formation_energy_eV_per_atom": -1.605, "energy_above_hull_meV_per_atom": 46, "cohesive_energy_eV_per_atom": 3.99, "band_gap_eV": 2.44, "gap_is_direct": true, "least_direct_gap_eV": 2.44, "density_g_per_cm3": 4.95, "volume_Å3_per_atom": 29.16, "magnetic_order": "none", "dimensions_of_bonding": 3, "is_polar": false, "nearest_neighbours_Å": {"Cu–Br": 2.41, "La–Br": 2.96}, "neighbours": {"La": "8 Br at 2.96 to 3.31 Å and 1 Cu at 3.46 Å", "Cu": "4 Br (2 at 2.41 and 2 at 2.49 Å) and 1 La at 3.46 Å [CuBr₄ tetrahedron, angles 93 to 122°]", "Br1": "1 Cu at 2.49 Å and 2 La at 2.97 and 3.13 Å", "Br2": "1 Cu at 2.41 Å and 2 La at 2.96 and 3.31 Å"}, "lowest_mixture_of_other_formulas": [{"formula": "LaBr3", "space_group": "P6_3/m", "share_of_atoms": 0.667, "formation_energy_eV_per_atom": -2.301, "structure_is_from": "the Materials Project"}, {"formula": "Cu3Br4", "space_group": "P-43m", "share_of_atoms": 0.292, "formation_energy_eV_per_atom": -0.405, "structure_is_from": "OQMD"}, {"formula": "Cu", "share_of_atoms": 0.042}], "energy_above_that_mixture_meV_per_atom": 46}, "notes_on_the_results": {"notes": ["Through its 8 Br, La shares edges with 4 La and 3 Cu, and corners with 2 Cu. Through its 4 Br, Cu shares edges with 3 La, and corners with 2 La.", "No moments survive from a start with parallel spins.", "The band gap is direct, at Γ."], "on_the_method": {"known_error": "On compounds with a large volume per atom in our tests, it missed measured formation enthalpies by 0.06 eV per atom and volumes by 1.7% on average. Its competing phases and elements may have used any of our builds. Put on one zero, their energies agreed within 0.13 meV per atom in nine of ten, but about one magnetic run in fifty ended in another state."}}, "run_times": {"relaxation_and_ground_state": ["The learned potential PET-MAD, first guess at the structure, which DFT may not use (12 atoms): 12 s on 4 vCPUs (AMD EPYC).", "r²SCAN+rVV10 single point (12 atoms, 3×3×3 k-mesh, spin-polarised): 12 s on 4 vCPUs (Intel Xeon).", "r²SCAN+rVV10 single point (12 atoms, 108 k-points): 11 s on 16 vCPUs (Intel Xeon).", "r²SCAN+rVV10 relaxation (12 atoms, 3×3×3 k-mesh, 7 steps): 11 s on 16 vCPUs (Intel Xeon).", "r²SCAN+rVV10 single point with band energies (12 atoms, 3×3×3 k-mesh, bands at 86 k-points): 12 s on 16 vCPUs (Intel Xeon).", "r²SCAN+rVV10 single point with band energies (12 atoms, 3×3×3 k-mesh, bands at 5 k-points): 8 s on 4 vCPUs (Intel Xeon).", "Together these used 11 vCPU-minutes."]}}